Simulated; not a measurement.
{"formula": "TaAsPCl13", "space_group": "Cmc2_1", "property": "orbital make-up of the electronic states", "method": {"name": "r²SCAN+rVV10, with Löwdin's projections of the states", "program": "our DFT code", "known_error": "In our tests on 61 crystals, our DFT code and VASP agreed within 0.05 eV on a centre and 1 point on a share nine times in ten, but another choice of orbitals often changes a share by 10 to 60% of itself, and typically moves a centre by 0.1 eV, or by 0.3 for an early metal's d and 0.7 for a metal's p."}, "notes": ["Our DFT code projects the states on free atoms' orbitals, made orthogonal by Löwdin's method, and our own script averages over energy, so counts and shares are approximate.", "A shell's centre is the mean energy of the middle 80% of its filled states, over all its element's atoms, and its marks are the means around their 10% and 90% points. Its count includes its share of the bonds, so a formally empty shell has one too.", "Energies are from the valence-band top, and states are counted down to −17 eV. A shell may have gaps between its marks, so its centre is a mean and needn't be a level. Weight in a distant band can pull a mark far out, and the centre too.", "The shares of the highest filled and the lowest empty state are means over any states that are degenerate with them. Those within 0.3 eV can differ, since a flatter band nearby can outweigh that state.", "The rest of the states lies in shells that aren't named, such as most elements' outer s, or in no orbital, as between the atoms. Most metals' empty p shells aren't projected on, so their neighbours' counts and shares take in part of that weight.", "These states are calculated without spin–orbit coupling, which would split Ta 5d.", "The remaining notes are on the crystal's structure and ground state.", "In a crystal of molecules, the gap in r²SCAN+rVV10 was typically 35 to 45% narrower than by G₀W₀ in our tests."], "structure": {"cell": {"a": 9.91, "b": 15.746, "c": 11.375}, "sites": [["Ta", "4a", 0, 0.2114, 0], ["As", "4a", 0, 0.4561, 0.1477], ["P", "4a", 0, 0.1339, 0.4651], ["Cl", "4a", 0, 0.0913, 0.124], ["Cl", "4a", 0, 0.1326, 0.6361], ["Cl", "4a", 0, 0.2513, 0.4116], ["Cl", "4a", 0, 0.3327, 0.8801], ["Cl", "4a", 0, 0.4446, 0.3413], ["Cl", "8b", 0.1606, 0.0766, 0.4061], ["Cl", "8b", 0.1678, 0.454, 0.6328], ["Cl", "8b", 0.1687, 0.1493, 0.8841], ["Cl", "8b", 0.1689, 0.2739, 0.1209]], "relaxed_in": "r²SCAN+rVV10", "starting_structure": "a measured one from the Crystallography Open Database"}, "values": {"filled_shells": {"Ta 5d": {"electrons_per_atom": 3.2, "centre_eV": null, "lower_mark_eV": null, "upper_mark_eV": -2.3}, "As 4s": {"electrons_per_atom": 1.8, "centre_eV": -8.96, "lower_mark_eV": -15.7, "upper_mark_eV": -0.4}, "As 4p": {"electrons_per_atom": 2.3, "centre_eV": null, "lower_mark_eV": null, "upper_mark_eV": -0.9}, "P 3p": {"electrons_per_atom": 2.5, "centre_eV": null, "lower_mark_eV": null, "upper_mark_eV": -6.3}, "Cl 3p": {"electrons_per_atom": 5.3, "centre_eV": -2.16, "lower_mark_eV": -4.9, "upper_mark_eV": -0.4}}, "shares_within_0.3_eV_of_the_valence_band_top_percent": {"Cl 3p": 91, "As 4s": 4, "As 4p": 4, "the rest": 1}, "shares_within_0.3_eV_of_the_conduction_band_bottom_percent": {"Ta 5d": 56, "Cl 3p": 31, "As 4p": 1, "the rest": 11}, "shares_of_the_highest_filled_state_percent": {"Cl 3p": 77, "As 4s": 11, "As 4p": 10, "Ta 5d": 1, "the rest": 1}, "shares_of_the_lowest_empty_state_percent": {"Ta 5d": 53, "Cl 3p": 31, "P 3p": 1, "As 4p": 1, "the rest": 14}}, "ground_state": {"method": "r²SCAN+rVV10", "program": "our DFT code", "energy_above_hull_meV_per_atom": 6, "magnetic_order": "none"}, "notes_on_the_results": {"notes": ["Part of Ta 5d lies far down, among the s bands, which pull its lower mark down to −12.1 eV, and can pull its centre too, which comes out at −3.64 eV, so neither is given as a value.", "Part of As 4p lies far down, among the s bands, which pull its lower mark down to −14.4 eV, and can pull its centre too, which comes out at −4.62 eV, so neither is given as a value.", "Part of P 3p lies far down, among the s bands, which pull its lower mark down to −16.7 eV, and can pull its centre too, which comes out at −10.15 eV, so neither is given as a value.", "The remaining notes are on the crystal's structure and ground state.", "Its volume ends 6% smaller than in the measured structure from which it began. The calculation leaves out thermal and zero-point expansion."]}, "run_times": {"this_property": ["Our DFT code, r²SCAN+rVV10 single point with density of states (32 atoms, 3×3×3 k-mesh, 245-point k-mesh for the density of states): 1.8 min on 16 vCPUs (AMD EPYC)."]}}